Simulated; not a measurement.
{"fragment": "NH2NH", "formula": "H3N2", "covered_by": "F*, 10 in the cell, or 9.9 a nm²", "face": "Rh(111)", "about": "Part of a network of reactions for the thermal atomic layer deposition of Rh on itself. The slab was cut from the crystal at rev-vdW-DF2's lattice (a = 3.811 Å), and is 6.6 Å thick, with its lowest 50% of atoms held. In rev-vdW-DF2's tests of this slab with Cl, CO and an adatom, a finer k-mesh than the energies' moved an energy of adsorption by up to 0.01 eV (0.6%), a wider cell (where the site was the same) by 0.04 eV (2.1%), and more held layers by 0.06 eV (3.0%), where the percentages are of those energies' mean size. The clean slab has no moment in rev-vdW-DF2, but r²SCAN+rVV10 has a magnetic state that is 3 meV an atom lower, which isn't used.", "method": "Plane-wave PAW DFT in our DFT code. rev-vdW-DF2 made the structures and vibrations, from starts that learned potentials proposed, and r²SCAN+rVV10, optB88-vdW and RPBE are single points on those structures. optB88-vdW is close kin to rev-vdW-DF2, so their agreement shows little. RPBE has no dispersion, so it binds large fragments too weakly, to the slab and to each other. A star marks what is adsorbed. Energies are electronic, with no zero-point energy unless they say so. PET-MAD ran with D3 dispersion. The slab is Rh64, with its lowest 32 atoms held, in a cell of 1.01 nm² by 22.5 Å, with a dipole correction. Its k-mesh is 2×2 shifted for structures and 3×3 shifted for energies, which are extrapolated from a Gaussian smearing of 0.2 eV. Each energy had a search for lower electronic states. rev-vdW-DF2's also tested for a magnet, and the other methods have spin only where it found one. In a bond or a structure the slab's atoms are marked (s) and the layer's (l), and z is from the slab's highest atom under the layer alone. Atoms count as bonded within 1.22 times the sum of their covalent radii plus 0.1 Å, and hollows of different stacking aren't told apart. Wavenumbers are with the slab held still, so by the reduced mass the stretch of a bond to one of its atoms is too low, by up to about half where that atom is much the lighter. The layer is held still too, so the stretch of a heavy atom's bond to one of its light atoms can be several times too low. The layer's copies are spectators, and whatever the equation names is added to them. Every structure has that same count, which stay whole on the slab but are arranged anew, and its energy is taken against the layer alone, as its own search arranged it, which needn't be the lowest way. What is added can squeeze the spectators into the rest of a small cell, which can cost more than on a wide face at this coverage. Only a metal atom that is added, bare or in a complex, may bond to spectators, and not if one of its ligands is their like. Any other bond to one counts as another species, and so as another step. Whether such a layer would form, or last at a process's temperature, isn't tested here.", "the_layer_alone_in_rev-vdW-DF2": {"copies_by_their_bonds": {"F to 2 Rh": 4, "F to 1 Rh": 3, "F to 3 Rh": 3}}, "known_errors": ["Against 9 binding energies of H, O and small molecules on Ru, Rh and Ir, derived from measurements, the mean absolute error was 0.33 eV (29% of the mean size) in rev-vdW-DF2, 0.49 (43%) in r²SCAN+rVV10, 0.33 (29%) in optB88-vdW and 0.29 (25%) in RPBE. In rev-vdW-DF2, all of them were too strong. RPBE's error is mostly that of NH₃ and two alkanes, which it binds too weakly or not at all. In rev-vdW-DF2, 7 differences between them of over 0.2 eV (0.61 on average) were 25% off, and 100% had the right sign. So rev-vdW-DF2 missed our pass mark (0.2 eV and 25%, with differences under 50% off and 85% right in sign). Trends between faces are barely tested. No measured case had a halogen, a precursor or a large ligand, or was on Mo or a compound.", "That check is of clean faces. Among spectators only two values were checked, water's binding among O on Ru and CO's barrier to burning among O on Rh (with 0.44 of a layer, against the measured 0.5), and the mean absolute error was 0.18 eV (20% of the mean size) in rev-vdW-DF2, 0.33 (37%) in r²SCAN+rVV10, 0.18 (21%) in optB88-vdW and 0.27 (30%) in RPBE. These are too few for a pass.", "A lower arrangement may exist. A fragment that is no step's reactant has seldom had such a start.", "Of 161 random states and tops on covered faces, a search twice as long from another seed found one lower by over 0.1 eV for 29 (18%), by 1.12 eV at most, and only a higher one for 25. It found one for 1 of the 2 that had none.", "In 14 random cases with no spin in the narrower cells, VASP's r²SCAN+rVV10 gave the saddles' heights over their two ends within 0.008 eV of this program's on average (1.0% of their mean size), and 0.04 eV at worst."], "search": "The learned potential PET-MAD relaxed 56 starts, and then 32 changes to the lowest. Another learned potential relaxed the lowest again. DFT relaxed 4 of the proposed structures.", "reaction": "2 NH3(g) → NH2NH* + 1.5 H2(g)", "its_energy_eV": {"covered": {"rev-vdW-DF2": -0.35, "r²SCAN+rVV10": -0.41, "optB88-vdW": -0.34, "RPBE": 0.97, "range": "1.38 eV, 267% of their mean size (0.07 eV without RPBE)", "signs": "differ, but only by RPBE's"}, "clean": {"rev-vdW-DF2": 0.45, "r²SCAN+rVV10": 0.42, "optB88-vdW": 0.47, "RPBE": 1.5}}, "rise_from_the_clean_face_eV": {"rev-vdW-DF2": -0.79, "r²SCAN+rVV10": -0.83, "optB88-vdW": -0.81, "RPBE": -0.53, "range": "0.30 eV, 41% of their mean size (0.04 eV without RPBE)", "signs": "agree"}, "in_rev-vdW-DF2": {"bonded": "N to 2 Rh; N to 1 Rh", "bonded_on_the_clean_face": "N to 2 Rh; N to 1 Rh", "bonds_to_the_slab_Å": {"N1–Rh(s)": [2.05, 2.05], "N3–Rh(s)": [2.09]}, "own_bonds_Å": {"N1–H2": 1.04, "N1–N3": 1.42, "N3–H4": 1.04, "N3–H5": 1.04}, "bader_charge_e": 0.17, "bader_charges_e": {"N1": -0.61, "H2": 0.47, "N3": -0.67, "H4": 0.49, "H5": 0.49}, "work_function_eV": {"the_layer_alone": 7.8, "with_it": 6.91}, "wavenumbers_cm-1": "258 280 398 442 544 749 809 970 1047 1175 1267 1502 3009 3123 3169", "to_the_nearest_spectators_Å": ["H4–F(l) 1.76", "H5–F(l) 1.77", "H2–F(l) 1.93"], "structure_Å": "N1 0.00 0.00 1.55; H2 -0.04 0.72 2.30; N3 -0.01 -1.37 1.92; H4 0.88 -1.67 2.37; H5 -0.91 -1.66 2.36; Rh(s) -1.28 0.29 -0.02; Rh(s) 1.33 0.31 0.02; Rh(s) 0.01 -2.04 -0.07; F(l) 2.57 -1.96 1.93; F(l) -2.60 -2.00 1.94; F(l) -0.10 2.61 1.92"}, "run_times": ["a search for a fragment's layers with the learned potential PET-MAD (88 atoms): 1,709 s on 16 vCPUs (AMD EPYC).", "anneals by molecular dynamics, and relaxations with a learned potential, and not DFT (74 atoms): 104 s on one shared H100.", "relaxations with a learned potential, and not DFT, 2 runs (74 to 79 atoms): 1 to 2 s each on one shared H100.", "rev-vdW-DF2 relaxation of a slab in our DFT code, 8 runs (74 to 79 atoms): 43 to 100 s each on 16 vCPUs (AMD EPYC).", "rev-vdW-DF2 single point on a slab in our DFT code, with a search for lower electronic states, 3 runs (74 to 79 atoms): 16 to 328 s each on 16 vCPUs (AMD EPYC).", "a search for a fragment's poses with the learned potential PET-MAD (69 atoms): 74 s on 16 vCPUs (AMD EPYC).", "a search for a fragment's poses among spectators with the learned potential PET-MAD (79 atoms): 269 s on 16 vCPUs (AMD EPYC).", "r²SCAN+rVV10 single point on a slab in our DFT code, with a search for lower electronic states, 2 runs (74 to 79 atoms): 117 to 130 s each on 16 vCPUs (AMD EPYC).", "optB88-vdW single point on a slab in our DFT code, with a search for lower electronic states, 2 runs (74 to 79 atoms): 38 to 58 s each on 16 vCPUs (AMD EPYC).", "RPBE single point on a slab in our DFT code, with a search for lower electronic states, 2 runs (74 to 79 atoms): 30 to 50 s each on 16 vCPUs (AMD EPYC).", "rev-vdW-DF2 force constants of an adsorbate by finite differences in our DFT code (79 atoms): 412 s on 16 vCPUs (AMD EPYC)."]}